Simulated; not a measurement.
{"formula": "Ca3SbP", "space_group": "Pmmn", "property": "lattice thermal conductivity", "of": {"temperature_K": 300}, "method": {"name": "the phonons' Boltzmann equation with three-phonon, four-phonon and isotope scattering, and wave-like tunnelling between branches, on forces from r²SCAN+rVV10", "program": "The DFT code, phono3py 4.13 and FourPhonon 1.3, with our own scripts for the force constants", "known_error": "In our test of r²SCAN near 300 K on 7 crystals with such strongly damped phonons, it was typically a factor of 1.4 from the measured value, and mostly too low."}, "notes": ["The crystal is taken as perfectly ordered, and any mixing of its elements on one kind of site, as in a solid solution, would usually lower the conductivity, and greatly if their masses differ widely.", "The conductivity is a mean over directions, for the perfect lattice as it is at 0 K, whether or not that survives to this temperature.", "The force constants were fitted to the forces in 128 randomly displaced supercells, with Born charges found by perturbation theory with r²SCAN.", "The strongest bonds set the cubic forces' share, which says little of a loosely held atom.", "The carriers' medians are weighted by the heat that each mode carries, and that of the free path needn't be the product of the other two. These medians follow whichever modes still carry the heat, so more scattering can raise them.", "Branches are counted from the lowest at each wavevector.", "The phonons' mesh has 945 wavevectors, and a listed mode's share of the heat is that of all its equivalent wavevectors together. The modes nearest Γ also stand for the longer waves that the mesh misses, so their shares, and those of the lowest frequencies, depend on the mesh. The four-phonon rates are sampled at random, so the lifetime and share of a mode that is scattered mostly that way can be far off.", "Tunnelling between branches is in the conductivity, and is left out of the shares of the heat and of the medians.", "An element's sites are numbered in the order in which the structure lists them.", "Wavevectors q are in the reciprocal axes of the conventional cell.", "The values leave out spin–orbit coupling.", "The remaining notes are on the crystal's structure and ground state.", "Without spin–orbit coupling, a narrow gap in r²SCAN+rVV10 of a compound of Sb, Te, Hg or Tl can be too wide as well as too narrow."], "caution": "Some of these results are doubtful; see the notes after them.", "structure": {"origin_choice": 2, "cell": {"a": 4.484, "b": 7.081, "c": 8.998}, "sites": [["Ca", "2a", 0.25, 0.25, 0.0741], ["Ca", "4e", 0.25, 0.0103, 0.6591], ["Sb", "2b", 0.25, 0.75, 0.1515], ["P", "2a", 0.25, 0.25, 0.3947]], "relaxed_in": "r²SCAN+rVV10", "starting_structure": "a calculated one from the Alexandria database"}, "values": {"conductivity_W_per_m_K": 1.4, "conductivity_by_axis_W_per_m_K": {"a": 1.6, "b": 1.6, "c": 1.1}, "isotopically_pure_conductivity_W_per_m_K": 1.4, "conductivity_in_100_nm_grains_W_per_m_K": 1.2, "conductivity_by_axis_within_one_100_nm_grain_W_per_m_K": {"a": 1.3, "b": 1.4, "c": 0.81}, "frequency_below_which_heat_is_carried_in_100_nm_grains_cm-1": {"50%": 88, "90%": 214}, "percent_of_heat_by_the_lowest_three_branches_in_100_nm_grains": 38, "lattice_thermal_diffusivity_mm2_per_s": 1.0, "isochoric_heat_capacity_MJ_per_m3_K": 1.37, "heat_carriers": {"median_free_path_nm": 7.1, "median_speed_km_per_s": 2.4, "median_lifetime_ps": 3.5, "percent_of_heat_capacity_that_carries_half_the_heat": 1.8}, "frequency_below_which_heat_is_carried_cm-1": {"50%": 65, "90%": 199}, "percent_of_heat_by_frequency_cm-1": {"0 to 25": 22, "25 to 50": 22, "50 to 75": 10, "75 to 100": 9, "100 to 125": 9, "125 to 150": 7, "150 to 175": 8, "175 to 200": 4, "200 to 225": 3, "225 to 250": 3, "over 250": 4}, "percent_of_heat_by_branch": {"1": 20, "2": 19, "3": 9, "4": 2, "5": 2, "6": 2, "7 to 30": 45}, "modes_that_carry_the_most_heat": [{"branch": 2, "at": "q = (0, 0, 1/7)", "equivalent_wavevectors": 2, "frequency_cm-1": 19, "speed_km_per_s": 3.5, "lifetime_ps": 39, "percent_of_heat": 2.2}, {"branch": 2, "at": "q = (1/15, 1/9, 0)", "equivalent_wavevectors": 4, "frequency_cm-1": 23, "speed_km_per_s": 3.2, "lifetime_ps": 28, "percent_of_heat": 2.1}, {"branch": 2, "at": "q = (1/15, 0, 0)", "equivalent_wavevectors": 2, "frequency_cm-1": 17, "speed_km_per_s": 3.5, "lifetime_ps": 40, "percent_of_heat": 2.1}, {"branch": 1, "at": "q = (1/15, 0, 1/7)", "equivalent_wavevectors": 4, "frequency_cm-1": 18, "speed_km_per_s": 2.4, "lifetime_ps": 47, "percent_of_heat": 2.0}, {"branch": 2, "at": "q = (0, 1/9, 1/7)", "equivalent_wavevectors": 4, "frequency_cm-1": 24, "speed_km_per_s": 3.3, "lifetime_ps": 23, "percent_of_heat": 1.9}, {"branch": 1, "at": "q = (1/15, 1/9, 1/7)", "equivalent_wavevectors": 8, "frequency_cm-1": 23, "speed_km_per_s": 2.5, "lifetime_ps": 20, "percent_of_heat": 1.8}, {"branch": 2, "at": "q = (1/15, 0, 1/7)", "equivalent_wavevectors": 4, "frequency_cm-1": 21, "speed_km_per_s": 2.8, "lifetime_ps": 28, "percent_of_heat": 1.7}, {"branch": 1, "at": "q = (0, 1/9, 0)", "equivalent_wavevectors": 2, "frequency_cm-1": 15, "speed_km_per_s": 2.8, "lifetime_ps": 46, "percent_of_heat": 1.7}], "heat_capacity_weighted_anharmonic_linewidth_percent_of_frequency": 5.5, "that_linewidth_without_four_phonon_scattering_percent": 2.1, "cubic_forces_at_classical_thermal_displacements_percent_of_harmonic": 18, "four_phonon_percent_of_heat_carrying_phonons_scattering": 19, "tunnelling_percent_of_conductivity": 11}, "ground_state": {"method": "r²SCAN+rVV10", "program": "dft", "energy_above_hull_meV_per_atom": 0, "magnetic_order": "none"}, "notes_on_the_results": {"notes": ["The conductivity would be 69% higher without four-phonon scattering, and unchanged in the relaxation-time approximation. The rise without four-phonon scattering is more than those collisions' share suggests, partly since it rests on modes with little other scattering, which are sampled coarsely.", "Our own correction for the longest sound waves, which phono3py's mesh samples poorly, gives 10% of the conductivity.", "The grains' walls are taken to scatter every phonon. The conductivity in grains includes 0.16 W/(m K) of tunnelling, which was calculated again with the walls' scattering added to the modes' widths. The values by axis within one grain include tunnelling.", "Tunnelling isn't calculated again for the mean values without four-phonon scattering and with one isotope of each element, but is held at 0.16 W/(m K).", "By the fitted force constants, the lowest optical mode at Γ is 32 cm⁻¹, moving the atoms mostly along b, with 79% of its kinetic energy on Ca (71% on Ca1) and 21% on Sb; and the lowest mode of the waves that double the cell, at q = (0, 0, 1/2), is 39 cm⁻¹, moving the atoms mostly along b, with 62% of its kinetic energy on Ca (58% on Ca1) and 37% on Sb. Under 40 cm⁻¹ the fit can be off by tens of cm⁻¹, and can hide a weak instability. A mode can be low because its atoms are heavy, so these shares needn't show which atom is held most loosely.", "At 300 K its phonons are strongly damped. Heat then also shifts their frequencies, which is left out, and can change the value by a third or more.", "A separate calculation of its harmonic spectrum, by frozen waves, found no imaginary mode at its own wavevectors."]}, "run_times": {"this_property": ["Drawing of randomly displaced supercells: 1 s on 4 vCPUs (AMD EPYC).", "r²SCAN+rVV10 single point, 132 runs: from 9 s (50 atoms, 4 k-points) to 48 s (50 atoms, 8 k-points) on 16 vCPUs (Intel Xeon), summing to 40 min.", "r²SCAN DFPT permittivity and Born charges with their ground state (10 atoms, 90 k-points, further k-points of its own for the field's response): 56 s on 16 vCPUs (Intel Xeon).", "phono3py and FourPhonon, phonon Boltzmann transport with three-phonon scattering and randomly sampled four-phonon processes, after a fit of force constants to given forces (10 atoms, 945 three-phonon q-points): 2.6 min on 16 vCPUs (Intel Xeon).", "Together these used 12 vCPU-hours."]}}